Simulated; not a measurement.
{"formula": "CeEuAgTe3", "space_group": "Cmcm", "property": "effective masses", "method": {"name": "r²SCAN+rVV10 without spin–orbit coupling or phonons, as the bare bands' conductivity masses, averaged over each edge's carriers at 300 K", "program": "The DFT code and BoltzTraP2 26.3.1"}, "notes": ["A carrier's mass is the harmonic mean over directions.", "The distance to the next band is the least at one k-point, among the states within 0.1 eV of the edge.", "A density-of-states mass is that of one band with both spins which would hold as many carriers.", "The moments are held in their order, which a real crystal may have lost at 300 K. Another order, even of nearly the same energy, can halve or double a heavy mass.", "Values are capped at 50 mₑ. A heavier mass is only rough, and the interpolation's noise can make it far too light.", "r²SCAN+rVV10 puts europium's filled 4f states too high, so the holes here may be theirs where a real crystal's aren't.", "Coordinates of k are in the reciprocal axes of the conventional cell.", "The remaining notes are on the crystal's structure and ground state.", "r²SCAN leaves the 4f electron of trivalent Ce at the Fermi level, which can make an insulator a metal. A partly filled 4f shell has several states in r²SCAN, and a calculation can end in one that is up to 0.1 eV per atom above the lowest. r²SCAN can make the volume of a compound of divalent Eu 5% too small.", "r²SCAN puts europium's filled 4f states too high, so the real gap may be much wider than r²SCAN's.", "The ground state's two gaps alone don't show whether spin–orbit coupling has inverted the bands.", "With spin–orbit coupling a gap in r²SCAN+rVV10 is usually too narrow, unless the bands are inverted, so it needn't be nearer the real one than the gap without.", "r²SCAN+rVV10 can choose the wrong magnetic order, or give one to a crystal that really has none."], "caution": "Some of these results are doubtful; see the notes after them.", "structure": {"cell": {"a": 4.45, "b": 14.597, "c": 11.62}, "sites": [["Ag", "4c", 0, 0.4752, 0.25], ["Ce", "4a", 0, 0, 0], ["Eu", "4c", 0, 0.7594, 0.25], ["Te", "4c", 0, 0.0937, 0.25], ["Te", "8f", 0, 0.3521, 0.0664]], "relaxed_in": "r²SCAN+rVV10", "starting_structure": "a calculated one from the Open Quantum Materials Database"}, "values": {"electron_mass_mₑ": 1.1, "electron_masses_by_direction_mₑ": {"along a": 0.8, "along b": 1.2, "along c": 1.8}, "electron_density_of_states_mass_mₑ": 0.94, "effective_density_of_conduction_states_at_300_K_per_cm3": 2.3e+19, "conduction_bottom_at": "near k = (0, 0.78, 0)", "distance_to_the_next_conduction_band_of_its_spin_eV": 0.0, "distance_to_the_conduction_bottom_of_the_other_spin_eV": 0.23, "hole_mass_mₑ": "over 50", "hole_masses_by_direction_mₑ": {"along a": "over 50", "along c": "over 50", "along b": "over 50"}, "hole_density_of_states_mass_mₑ": 39, "effective_density_of_valence_states_at_300_K_per_cm3": 6e+21, "valence_top_at": "near k = (0, 0.78, 0)", "distance_to_the_next_valence_band_of_its_spin_eV": 0.0, "distance_to_the_valence_top_of_the_other_spin_eV": 0.79}, "ground_state": {"method": "r²SCAN+rVV10", "program": "dft", "energy_above_hull_meV_per_atom": 10, "magnetic_order": "ferromagnetic", "kind_of_order_is_decided_in_this_method": false}, "notes_on_the_results": {"notes": ["Spin–orbit coupling, which is left out, takes much of r²SCAN+rVV10's gap, so the real masses may be far from these, and even several times lighter.", "Holes, whose edge lies at a point near k = (0, 0.78, 0): 78 mₑ along a, 110 along c and 130 along b, with a harmonic mean of 100. Their density-of-states mass, that of one band with both spins which would hold as many carriers as all their valleys do, is 38.6 mₑ. At the edge's own wavevector, the next band of its spin lies 0.01 eV lower. Among the states within 0.1 eV of the edge, that vertical distance falls to zero. The other spin's edge lies about 0.79 eV lower.", "HSE06 puts the conduction bottom at zone-boundary point k = (0, 1, 0), so the electrons' masses may differ from these.", "HSE06 puts the valence top at Γ, so the holes' masses may differ from these.", "The gap of these bands, 0.36 eV, is well under HSE06's, 1.35, so their edges may be other states than the real ones, or have other shapes.", "The conduction band may be cerium's 4f, which r²SCAN misplaces.", "The interpolation failed our checks on a uniform k-mesh of 162 points, so these masses are from one of 432, with any finer points near the band edges.", "A check of the slopes at some points suggests that the interpolation makes the holes about 8% too heavy.", "The remaining notes are on the crystal's structure and ground state.", "The magnetic order is undecided, since the states that were compared may fill their orbitals differently."], "on_the_method": {"known_error": "We have no test on magnets or on bands as narrow as its holes', whose masses depend strongly on the functional, and whose real carriers often hop as small polarons."}}, "run_times": {"this_property": ["r²SCAN+rVV10 single point with band energies, 13 runs (12 atoms, 120 k-points, spin-polarised): from 61 s (bands at 31 k-points) to 5.1 min (bands at 320 k-points) on 16 vCPUs, summing to 34 min.", "BoltzTraP2, band interpolation and Boltzmann transport (12 atoms, 24 bands, 256 irreducible k-points): 7 s on 4 vCPUs (AMD EPYC).", "BoltzTraP2, band interpolation and Boltzmann transport (12 atoms, 24 bands, 767 irreducible k-points): 54 s on 32 vCPUs (Intel Xeon).", "Together these used 9.4 vCPU-hours."]}}